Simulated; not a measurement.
{"formula": "Ru5PtGa6", "space_group": "Immm", "property": "Mössbauer parameters", "of": {"nucleus": "99Ru"}, "method": {"name": "r²SCAN", "program": "dft", "known_error": "In our tests its isomer shifts missed 11 measured ones by 0.06 mm/s on average, of a range of 1.9."}, "notes": ["The parameters are for atoms at rest. Velocities are for the γ ray of 89.4 keV. The coupling is eQVzz, for the excited level's tabulated quadrupole moment Q of +231 mb (Stone, IAEA, INDC(NDS)-0833, 2021). A site's number counts its element's sites in the structure's order.", "The isomer shift is against Ru metal, from the density at the nucleus by a straight line that is fitted to the measured shifts of 11 sites. Four of those are complex ions, which we calculated in salts of our own choice. We haven't compared this nucleus's calculated couplings with measured ones.", "Spin–orbit coupling is left out, which can move the gradients at and beside Pt. In our tests it moved some heavy elements' by next to nothing, and Bi's in Bi₂Se₃ by over half."], "values": {"sites": {"Ru1": {"isomer_shift_mm_per_s": -0.64, "quadrupole_coupling_mm_per_s": 0.51, "Vzz_1e21_V_per_m2": 6.58, "asymmetry": 0.08, "Vzz_axis": "along b"}, "Ru2": {"isomer_shift_mm_per_s": -0.65, "quadrupole_coupling_mm_per_s": -0.23, "Vzz_1e21_V_per_m2": -2.93, "asymmetry": 0.17, "Vzz_axis": "along b"}, "Ru3": {"isomer_shift_mm_per_s": -0.6, "quadrupole_coupling_mm_per_s": -0.07, "Vzz_1e21_V_per_m2": -0.88, "asymmetry": 0.75, "Vzz_axis": "along b"}}, "mean_isomer_shift_mm_per_s": -0.63}, "structure": {"cell": {"a": 4.252, "b": 6.019, "c": 12.764}, "sites": [["Ru", "2a", 0, 0, 0], ["Ru", "4i", 0, 0, 0.341], ["Ru", "4j", 0.5, 0, 0.1693], ["Pt", "2d", 0.5, 0, 0.5], ["Ga", "4h", 0, 0.2625, 0.5], ["Ga", "8l", 0, 0.2436, 0.1705]], "relaxed_in": "r²SCAN", "starting_structure": "a calculated one from the Alexandria database"}, "ground_state": {"method": "r²SCAN", "program": "dft", "energy_above_hull_meV_per_atom": 0, "magnetic_order": "none"}, "notes_on_the_results": {"notes": ["At Ru2, a coarser mesh of k-points changes the quadrupole coupling by 0.02 mm/s.", "At Ru3, a coarser mesh of k-points changes the quadrupole coupling by 0.01 mm/s.", "By Löwdin's projections, Ru1's d orbitals hold 7.57 electrons, and dxy + dx²−y² − (dxz + dyz)/2 − dz² is +0.05, with z along the axis of Vzz; Ru2's d orbitals hold 7.57 electrons, and dxy + dx²−y² − (dxz + dyz)/2 − dz² is −0.02, with z along the axis of Vzz; Ru3's d orbitals hold 7.57 electrons, and dxy + dx²−y² − (dxz + dyz)/2 − dz² is −0.01, with z along the axis of Vzz. These counts move charge from anions to cations, so they compare only between sites with like neighbours, and to about 0.03 electron. A positive imbalance makes Vzz more positive, but uneven p orbitals, which aren't counted, often outweigh it."]}, "run_times": {"this_property": ["r²SCAN single point with electric field gradients (12 atoms, 1,125 k-points): 19 s on 16 vCPUs (AMD EPYC).", "r²SCAN single point with electric field gradients (12 atoms, 540 k-points): 33 s on 4 vCPUs (AMD EPYC).", "r²SCAN single point (12 atoms, 540 k-points): 47 s on 4 vCPUs (AMD EPYC).", "Together these used 10 vCPU-minutes."]}}